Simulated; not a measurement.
{"formula": "La2Pt3Al5", "space_group": "Cmc2_1", "property": "relaxed structure and formation energy", "method": {"name": "r²SCAN", "program": "dft", "known_error": "On alloys and other crystals with few anions or none in our tests, it missed measured formation enthalpies by 0.05 eV per atom and volumes by 1.5% on average. Its competing phases and elements may have used any of our builds. Put on one zero, their energies agreed within 0.13 meV per atom in nine of ten, but about one magnetic run in fifty ended in another state."}, "notes": ["A learned potential took the relaxation's first steps, and DFT finished it. No distortion of lower symmetry was looked for, except any that an order of spins or orbitals brings, so the crystal may be unstable against one.", "The values with spin–orbit coupling rest on a further run, with no atom moved. All the others leave it out.", "The hull is built from a list of measured and predicted phases of these elements, in the same method. Most of those were relaxed by a learned potential and then loosely by DFT, which in a few left the potential's cell as it was.", "In our tests the cohesive energies of 22 transition metals missed by 0.4 eV per atom on average, and a compound carries its elements' errors in proportion.", "The states at the Fermi level are averaged over about 0.1 eV.", "A label such as La1 counts that element's sites, in the structure's order.", "The formation energy is relative to double hcp La, fcc Pt and fcc Al."], "structure": {"cell": {"a": 4.373, "b": 25.729, "c": 6.89}, "sites": [["La", "4a", 0, 0.0196, 0], ["La", "4a", 0, 0.3238, 0.0365], ["Pt", "4a", 0, 0.1089, 0.7478], ["Pt", "4a", 0, 0.2735, 0.5545], ["Pt", "4a", 0, 0.4443, 0.7861], ["Al", "4a", 0, 0.1029, 0.3595], ["Al", "4a", 0, 0.2066, 0.8584], ["Al", "4a", 0, 0.2125, 0.2493], ["Al", "4a", 0, 0.3717, 0.5097], ["Al", "4a", 0, 0.4414, 0.164]], "relaxed_in": "r²SCAN", "before_relaxation": {"source": "a calculated one from the Alexandria database", "space_group": "Cmc2_1", "cell": {"a": 4.407, "b": 25.677, "c": 6.891}, "sites": [["La", "4a", 0, 0.0191, 0], ["La", "4a", 0, 0.3243, 0.0356], ["Pt", "4a", 0, 0.1087, 0.7468], ["Pt", "4a", 0, 0.2734, 0.5527], ["Pt", "4a", 0, 0.446, 0.7864], ["Al", "4a", 0, 0.1033, 0.3557], ["Al", "4a", 0, 0.2069, 0.8545], ["Al", "4a", 0, 0.2116, 0.2477], ["Al", "4a", 0, 0.3723, 0.5107], ["Al", "4a", 0, 0.4429, 0.1686]]}}, "values": {"formation_energy_eV_per_atom": -1.007, "energy_above_hull_meV_per_atom": 76, "cohesive_energy_eV_per_atom": 5.29, "band_gap_eV": 0.0, "states_at_fermi_level_per_eV_per_atom": 0.53, "unenhanced_sommerfeld_coefficient_mJ_per_K2_per_mol_of_atoms": 1.25, "density_g_per_cm3": 8.55, "volume_Å3_per_atom": 19.38, "magnetic_order": "none", "formation_energy_with_spin_orbit_eV_per_atom": -1.002, "band_gap_with_spin_orbit_eV": 0.0, "states_at_fermi_level_with_spin_orbit_per_eV_per_atom": 0.49, "dimensions_of_bonding": 3, "is_polar": true, "nearest_neighbours_Å": {"Pt–Al": 2.55, "La–Pt": 2.88, "La–Al": 3.09}, "neighbours": {"La1": "5 Pt (1 at 2.88, 2 at 3.09 and 2 at 3.27 Å), 8 Al at 3.18 to 3.55 Å and 2 La at 3.59 Å", "La2": "10 Al at 3.09 to 3.49 Å and 4 Pt (2 at 3.15 and 2 at 3.33 Å)", "Pt1": "6 Al at 2.61 to 2.88 Å and 3 La (1 at 2.88 and 2 at 3.15 Å)", "Pt2": "7 Al at 2.55 to 2.71 Å and 2 La at 3.33 Å", "Pt3": "5 Al (4 at 2.55 to 2.67 and 1 at 3.06 Å) and 4 La (2 at 3.09 and 2 at 3.27 Å)", "Al1": "3 Pt (2 at 2.55 and 1 at 2.68 Å), 5 Al (1 at 2.92, 2 at 3.24 and 2 at 3.32 Å) and 4 La (2 at 3.13, 1 at 3.28 and 1 at 3.30 Å)", "Al2": "4 Pt (2 at 2.62, 1 at 2.63 and 1 at 2.71 Å), 5 Al (1 at 2.70, 2 at 3.11 and 2 at 3.15 Å) and 3 La (2 at 3.21 and 1 at 3.26 Å)", "Al3": "3 Pt (2 at 2.59 and 1 at 2.62 Å), 4 Al (1 at 2.70, 1 at 2.92 and 2 at 3.11 Å) and 3 La (2 at 3.09 and 1 at 3.22 Å)", "Al4": "4 Pt (1 at 2.55, 1 at 2.67 and 2 at 2.88 Å), 7 Al at 2.98 to 3.49 Å and 3 La (1 at 3.49 and 2 at 3.55 Å)", "Al5": "4 Pt (1 at 2.60, 2 at 2.61 and 1 at 3.06 Å), 3 Al (1 at 2.98 and 2 at 3.24 Å) and 5 La (1 at 3.15, 2 at 3.18 and 2 at 3.34 Å)"}, "lowest_mixture_of_other_formulas": [{"formula": "LaPtAl2", "space_group": "Cmcm", "share_of_atoms": 0.457, "formation_energy_eV_per_atom": -1.019, "structure_is_by_analogy": true}, {"formula": "LaPt3Al5", "space_group": "Pnma", "share_of_atoms": 0.386, "formation_energy_eV_per_atom": -1.117, "structure_is_by_analogy": true}, {"formula": "La3Pt4Al4", "space_group": "Immm", "share_of_atoms": 0.157, "formation_energy_eV_per_atom": -1.185, "structure_is_from": "Alexandria"}], "energy_above_that_mixture_meV_per_atom": 76}, "notes_on_the_results": {"notes": ["Another structure of this formula, one built by analogy with a form of La₂Zn₃Al₅, in space group Ibam, lies 59 meV per atom below the crystal. That structure has a formation energy of −1.066 eV per atom and 19.8 Å³ per atom, and is listed with 20 atoms in its primitive cell. On its own mesh of k-points, that structure's gap is zero in r²SCAN.", "No lower state came from starting with parallel spins."]}, "run_times": {"relaxation_and_ground_state": ["The learned potential PET-MAD, first guess at the structure, which DFT may not use (20 atoms): 16 s on 4 vCPUs (AMD EPYC).", "r²SCAN single point (20 atoms, 36 k-points, spin-polarised): 85 s on 4 vCPUs (Intel Xeon).", "r²SCAN single point, 4 runs (20 atoms): from 6 s (135 k-points, light settings) to 36 s (135 k-points, spin-polarised, light settings) on 16 vCPUs, summing to 89 s.", "r²SCAN relaxation (20 atoms, 120 k-points, 6 steps): 18 s on 16 vCPUs (AMD EPYC).", "r²SCAN single point with band energies (20 atoms, 120 k-points, bands at 123 k-points): 66 s on 16 vCPUs (Intel Xeon).", "r²SCAN single point with density of states (20 atoms, 100 k-points, 800-point k-mesh for the density of states): 26 s on 16 vCPUs (Intel Xeon).", "r²SCAN+SOC single point with density of states (20 atoms, 100 k-points, 800-point k-mesh for the density of states): 3.7 min on 16 vCPUs (Intel Xeon).", "Together these used 2.0 vCPU-hours."]}}